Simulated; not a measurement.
{"formula": "La2OSeF2", "space_group": "P6_3/m", "property": "dielectric response", "method": {"name": "r²SCAN perturbation theory, at 0 K", "program": "dft", "known_error": "In our tests against measurements, in r²SCAN, electronic permittivities of main-group and closed-shell compounds were typically 4% too high (65 crystals), and static ones under 20 were 4% off (85, mostly measured at room temperature)."}, "notes": ["The indices and the reflectance, at normal incidence, hold well below the gap and above the vibrations, and the polarisability is by Clausius and Mossotti's relation. A single permittivity is a mean over directions, and the single index and the reflectance follow from the mean electronic permittivity. The principal indices are listed lowest first, and the birefringence is their spread.", "Tensors have x along a and y in the plane of a and b, and a Born tensor is that of the atom at its site's listed position, with a row for each direction of the field. An element's sites are numbered in the structure's order.", "The listed frequencies are harmonic, at Γ and transverse, with each degenerate set given once. Stability away from Γ wasn't calculated.", "The remaining notes are on the crystal's structure and ground state.", "The gap in r²SCAN is typically 20 to 30% too narrow, by our tests."], "structure": {"cell": {"a": 14.088, "c": 3.992}, "sites": [["La", "6h", 0.0536, 0.2894, 0.25], ["La", "6h", 0.1195, 0.6035, 0.25], ["O", "6h", 0.4286, 0.0156, 0.25], ["Se", "6h", 0.4852, 0.282, 0.25], ["F", "6h", 0.068, 0.752, 0.25], ["F", "6h", 0.2114, 0.1098, 0.25]], "relaxed_in": "r²SCAN", "starting_structure": "a calculated one from the Open Quantum Materials Database"}, "values": {"static_permittivity": 15.5, "electronic_permittivity": 4.42, "ionic_permittivity": 11.1, "refractive_index": 2.1, "principal_refractive_indices": [2.046, 2.046, 2.21], "birefringence": 0.164, "reflectance_below_the_gap": 0.126, "electronic_polarisability_Å3_per_formula_unit": 14.5, "static_permittivity_tensor": [[14.4, 0, 0], [0, 14.4, 0], [0, 0, 17.6]], "electronic_permittivity_tensor": [[4.18, 0, 0], [0, 4.18, 0], [0, 0, 4.88]], "born_charges_e": [{"site": "La1", "mean": 4.2, "tensor": [[4.84, 0.43, 0], [0.49, 3.63, 0], [0, 0, 4.14]]}, {"site": "La2", "mean": 4.0, "tensor": [[3.69, 0.58, 0], [0.69, 3.64, 0], [0, 0, 4.66]]}, {"site": "O", "mean": -2.82, "tensor": [[-2.14, -0.13, 0], [-0.38, -3.41, 0], [0, 0, -2.9]]}, {"site": "Se", "mean": -2.2, "tensor": [[-1.8, 0.33, 0], [0.39, -1.96, 0], [0, 0, -2.85]]}, {"site": "F1", "mean": -1.62, "tensor": [[-1.74, -0.5, 0], [-0.54, -1.52, 0], [0, 0, -1.6]]}, {"site": "F2", "mean": -1.56, "tensor": [[-1.1, 0.36, 0], [0.42, -2.12, 0], [0, 0, -1.45]]}], "infrared_active_frequencies_cm-1": [71, 84, 110, 123, 125, 142, 163, 212, 223, 236, 275, 283, 315, 333, 394, 437], "permittivity_that_each_adds": [0.05, 0.0, 0.71, 2.22, 1.49, 1.15, 0.02, 1.06, 2.28, 0.03, 0.3, 0.77, 0.07, 0.21, 0.56, 0.16], "other_optical_frequencies_cm-1": [52, 60, 68, 69, 71, 90, 91, 100, 101, 103, 103, 103, 110, 115, 118, 120, 122, 129, 135, 138, 141, 152, 153, 169, 177, 183, 187, 188, 201, 213, 214, 216, 220, 221, 246, 263, 270, 285, 288, 296, 297, 300, 306, 324, 330, 332, 345, 358, 359, 360, 392, 425, 434, 495], "highest_polar_longitudinal_frequency_cm-1": 486}, "ground_state": {"method": "r²SCAN", "program": "dft", "energy_above_hull_meV_per_atom": 0, "magnetic_order": "none"}, "notes_on_the_results": {"notes": ["Of the 11.1 that the ions add to the mean permittivity, 2.28 comes from the vibration at 223 cm⁻¹ (kinetic energy 78% F and 14% La), 2.22 from that at 123 cm⁻¹ (73% Se and 26% La) and 1.49 from that at 125 cm⁻¹ (47% Se and 45% La). The lowest vibration that adds 0.1 or more is at 110 cm⁻¹ (50% La and 46% Se), and adds 0.71. The polar vibrations' mean frequency, weighted by what each adds and taken over inverse squares, is 157 cm⁻¹.", "The lowest optical vibration's kinetic energy is 78% La and 11% Se, and the highest one's 80% O and 12% F.", "The structure's symmetry forbids piezoelectricity."]}, "run_times": {"this_property": ["r²SCAN DFPT Γ-point phonons, permittivity and Born charges with their ground state (36 atoms, 28 k-points, further k-points of its own for the field's response): 5.6 min on 16 vCPUs (Intel Xeon)."]}}